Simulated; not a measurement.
{"formula": "Y3In5", "space_group": "Cmcm", "property": "surface energy and work function", "of": {"face": "(0 0 1)", "terminations": ["In, with 2 Y at 0.48 Å beneath it as cut", "YIn3, with In at 2.11 Å beneath it as cut"]}, "method": {"name": "r²SCAN on a slab", "program": "dft", "known_error": "In our r²SCAN tests, work functions were 0.2 eV too low on average and up to 0.7 (37 faces of 16 crystals), and five elements' mean surface energies within 21% of measurement; compounds' are untested."}, "notes": ["The surface stress is rough: in our test on one face of a metal, it went from 0.8 to 1.9 N/m with the mesh and the thickness.", "The cut breaks 20.1 Y–In (3.12 to 3.50 Å) and 7.5 In–In (3.00 to 3.21 Å) bonds per nm², for the two new faces together.", "The slab's two sides differ, so its energy and stress are their means, and any pair of numbers is in the order of the terminations.", "The slab is bare and stoichiometric. A learned potential (PET-OMat) chose its cut and starting positions, from which r²SCAN relaxed it, with its middle held. A reconstruction may have been missed, and no other thickness was tried."], "structure": {"cell": {"a": 9.879, "b": 8.059, "c": 10.364}, "sites": [["Y", "4c", 0, 0.1259, 0.25], ["Y", "8e", 0.2969, 0, 0], ["In", "4c", 0, 0.5097, 0.25], ["In", "8f", 0, 0.1904, 0.5467], ["In", "8g", 0.2156, 0.7918, 0.25]], "relaxed_in": "r²SCAN", "starting_structure": "a calculated one from the Materials Project", "slab": {"atoms": 16, "thickness_A": 10.4, "surface_cell": {"a": 6.37, "b": 6.37, "gamma": 101.6}}}, "values": {"mean_surface_energy_J_per_m2": 1.03, "work_function_eV": [3.8, 3.84], "mean_tensile_surface_stress_averaged_over_directions_N_per_m": 1.2, "outer_atoms_move_out_from_slab_middle_A": [{"In": -0.02}, {"Y": 0.04, "In": {"least": 0.05, "greatest": 0.27}}]}, "ground_state": {"method": "r²SCAN", "program": "dft", "energy_above_hull_meV_per_atom": 0, "magnetic_order": "none"}, "run_times": {"this_property": ["The learned potential PET-OMat, first guess at the structure, which DFT may not use (16 atoms): 10 s on 4 vCPUs (AMD EPYC).", "The learned potential PET-OMat, screening and relaxations of candidate slabs, 3 runs (at most 112 atoms): from 36 s (1 face) to 7.3 min (13 faces) on 16 vCPUs, summing to 8.8 min.", "r²SCAN relaxation in a fixed cell, 5 runs (cell with vacuum): from 22 s (16 atoms, 36 k-points, 5 steps) to 82 s (32 atoms, 24 k-points, 6 steps) on 16 vCPUs (AMD EPYC), summing to 3.9 min.", "r²SCAN single point, 8 runs: from 23 s (16 atoms, 81 k-points, cell with vacuum) to 64 s (16 atoms, 585 k-points) on 16 vCPUs (AMD EPYC), summing to 5.9 min.", "Together these used 5.0 vCPU-hours.", "These runs were for 5 cuts of its faces together."]}}